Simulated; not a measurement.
{"formula": "C14H14Cl2N2O4Zn", "space_group": "C2/c", "property": "Bader charges", "method": {"name": "r²SCAN+rVV10, with Bader's analysis of the density", "program": "our DFT code", "known_error": "In our tests on over 100 crystals, our DFT code's and VASP's mean charges of an element differed by 0.01 e in the median, and by about 0.3 e at most, in perchlorates, where our DFT code's match a calculation with all the electrons."}, "notes": ["Sites are numbered by element in the order of the structure's list, and are given only where an element's atoms differ by 0.05 e or more.", "A Bader charge is not an oxidation state: in a salt it's usually smaller, and in an alloy it also counts how the atoms share the space.", "Our own script averages the atoms' charges, and gives any maximum of the density on a bond between two like atoms of a non-metal or metalloid to those atoms.", "The remaining notes are on the crystal's structure and ground state.", "In a crystal of molecules, the gap in r²SCAN+rVV10 was typically 35 to 45% narrower than by G₀W₀ in our tests."], "values": {"mean_charges_e": {"N": -1.23, "H": 0.27, "Zn": 1.18, "C": 0.27, "O": -1.24, "Cl": -0.69}, "charges_of_unlike_sites_e": {"H1": 0.46, "H2": 0.45, "H3": 0.08, "H4": 0.06, "H5": 0.09, "H6": 0.11, "H7": 0.66, "C1": 0.3, "C2": -0.02, "C3": 0.0, "C4": -0.03, "C5": -0.01, "C6": 0.0, "C7": 1.66}, "mean_basin_volumes_Å3": {"N": 12.7, "H": 4.9, "Zn": 11.9, "C": 10.0, "O": 18.1, "Cl": 31.2}}, "structure": {"cell": {"a": 30.476, "b": 4.667, "c": 11.316, "beta": 97.67}, "sites": [["N", "8f", 0.0492, 0.1904, 0.3452], ["H", "8f", 0.0376, 0.2618, 0.4209], ["H", "8f", 0.0546, 0.3652, 0.2947], ["H", "8f", 0.0633, 0.1831, 0.0213], ["H", "8f", 0.1204, 0.1878, 0.2306], ["H", "8f", 0.1301, 0.4921, 0.0688], ["H", "8f", 0.1867, 0.1201, 0.7781], ["H", "8f", 0.2426, 0.1239, 0.5823], ["Zn", "4e", 0, 0.9567, 0.25], ["C", "8f", 0.0884, 0.0227, 0.3745], ["C", "8f", 0.0906, 0.1687, 0.9695], ["C", "8f", 0.1228, 0.04, 0.3051], ["C", "8f", 0.1278, 0.3391, 0.9962], ["C", "8f", 0.1599, 0.1317, 0.8318], ["C", "8f", 0.1626, 0.3207, 0.9282], ["C", "8f", 0.2014, 0.4931, 0.4604], ["O", "8f", 0.2036, 0.3291, 0.5466], ["O", "8f", 0.2324, 0.5156, 0.3907], ["Cl", "8f", 0.0323, 0.3286, 0.6269]], "relaxed_in": "r²SCAN+rVV10", "starting_structure": "a measured one from the Crystallography Open Database"}, "ground_state": {"method": "r²SCAN+rVV10", "program": "our DFT code", "energy_above_hull_meV_per_atom": 160, "magnetic_order": "none"}, "notes_on_the_results": {"notes": ["The basins leave out 5% of the cell, where the density is under 0.001 electrons per bohr³."]}, "run_times": {"this_property": ["Our DFT code, r²SCAN+rVV10 single point with Bader charges (74 atoms, 60 k-points): 90 s on 16 vCPUs (Intel Xeon)."]}}